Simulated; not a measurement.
{"formula": "MgNb2O4", "space_group": "Pbcm", "property": "surface energy and band edges", "of": {"face": "(0 1 0)", "termination": "half a plane of Mg, with 2 O at 1.38 Å, 2 Nb at 2.71 Å, 2 O at 4.04 Å, Mg at 5.46 Å and 2 O at 6.89 Å beneath it as cut"}, "method": {"name": "r²SCAN on a slab, with HSE06 for the band edges that are marked so", "program": "dft", "known_error": "In our tests on ten faces, ionisation energies were on average 0.4 eV off in HSE06 and 0.8 in r²SCAN, and up to 1.1 and 1.7 too low (MgO), and seven faces' affinities 0.3 and 0.4 eV off on average, and up to 0.9 and 1.2; the surface energy is untested."}, "notes": ["The band edges are the crystal's own, and leave out the face's states in the gap.", "The cut leaves half of one plane on each side, and a face that ends in a whole plane can have very different values.", "The cut breaks 20.8 Mg–O (2.09 to 2.24 Å) bonds per nm², for the two new faces together.", "The slab is bare and stoichiometric. A learned potential (PET-OMat) chose its cut and starting positions, from which r²SCAN relaxed it, with its middle held. A reconstruction may have been missed.", "The remaining notes are on the crystal's structure and ground state.", "The crystal lies 37 meV per atom above another structure of this formula, one from our own calculations in space group Pnnm.", "The gap in r²SCAN is typically 20 to 30% too narrow, by our tests."], "values": {"surface_energy_J_per_m2": 1.46, "ionisation_energy_eV": 2.1, "electron_affinity_eV": 0.61, "ionisation_energy_hse06_eV": 2.04, "electron_affinity_hse06_eV": 0.02, "empty_surface_states_below_conduction_bottom_eV": 1.49, "tensile_surface_stress_averaged_over_directions_N_per_m": -2.1, "outer_atoms_move_out_from_slab_middle_A": {"Mg": -0.32}}, "structure": {"cell": {"a": 4.997, "b": 11.007, "c": 5.773}, "sites": [["Mg", "4d", 0.1876, 0.0034, 0.25], ["Nb", "4c", 0.344, 0.25, 0], ["Nb", "4d", 0.1603, 0.7443, 0.25], ["O", "4d", 0.477, 0.866, 0.25], ["O", "4d", 0.4948, 0.1298, 0.25], ["O", "8e", 0.0082, 0.1267, 0.5032]], "relaxed_in": "r²SCAN", "starting_structure": "a guess, made by putting other elements into another crystal's structure, and relaxing or resizing it with learned potentials", "slab": {"atoms": 56, "thickness_A": 22.0, "surface_cell": {"a": 5.0, "b": 5.77, "gamma": 90.0}}}, "ground_state": {"method": "r²SCAN", "program": "dft", "energy_above_hull_meV_per_atom": 37, "magnetic_order": "none"}, "notes_on_the_results": {"notes": ["Another cut of this face gives 1.52 J/m²."]}, "run_times": {"this_property": ["The learned potential PET-OMat, first guess at the structure, which DFT may not use (28 atoms): 8 s on 4 vCPUs (Intel Xeon).", "The learned potential PET-OMat, screening and relaxations of candidate slabs, 4 runs: from 2.0 min (at most 128 atoms, 1 face) to 11 min (at most 128 atoms, 12 faces) on 16 vCPUs (AMD EPYC), summing to 22 min.", "r²SCAN relaxation in a fixed cell, 18 runs (cell with vacuum): from 9 s (28 atoms, 12 k-points, 6 steps) to 3.0 min (84 atoms, 24 k-points, 6 steps) on 16 vCPUs, summing to 21 min.", "r²SCAN single point, 28 runs: from 7 s (28 atoms, 120 k-points) to 3.7 min (140 atoms, 50 k-points, cell with vacuum) on 16 vCPUs, summing to 31 min.", "r²SCAN single point, 2 runs (28 atoms): 13 s (12 k-points, cell with vacuum) and 14 s (50 k-points) on 4 vCPUs (AMD EPYC).", "r²SCAN single point with band energies, 6 runs (cell with vacuum): from 38 s (56 atoms, 30 k-points, bands at 28 k-points) to 8.4 min (140 atoms, 50 k-points, bands at 18 k-points) on 16 vCPUs, summing to 20 min.", "r²SCAN single point with band energies, 2 runs (28 atoms, bands at 1 k-point): 12 s (30 k-points) and 17 s (64 k-points) on 4 vCPUs (AMD EPYC).", "HSE06 single point with band energies (28 atoms, 64 k-points, bands at 2 k-points): 67 s on 16 vCPUs (AMD EPYC).", "HSE06 single point, 7 runs (cell with vacuum): from 30 s (28 atoms, 12 k-points) to 6.8 min (84 atoms, 8 k-points) on 16 vCPUs (AMD EPYC), summing to 26 min.", "Together these used 33 vCPU-hours.", "These runs were for 7 cuts of its faces together."]}}